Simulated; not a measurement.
{"formula": "Nb6Mn5Ru", "space_group": "Immm", "property": "orbital make-up of the electronic states", "method": {"name": "r²SCAN, with Löwdin's projections of the states", "program": "our DFT code", "known_error": "In our tests on 61 crystals, our DFT code and VASP agreed within 0.05 eV on a centre and 1 point on a share nine times in ten, but another choice of orbitals often changes a share by 10 to 60% of itself, and typically moves a centre by 0.1 eV, or by 0.3 for an early metal's d and 0.7 for a metal's p."}, "notes": ["Our DFT code projects the states on free atoms' orbitals, made orthogonal by Löwdin's method, and our own script averages over energy, so counts and shares are approximate.", "A shell's centre is the mean energy of the middle 80% of its filled states, over all its element's atoms, and its marks are the means around their 10% and 90% points. Its count includes its share of the bonds, so a formally empty shell has one too.", "Energies are from the Fermi level, and states are counted down to −12 eV, or −17 for Nb 4d. A shell may have gaps between its marks, so its centre is a mean and needn't be a level. Weight in a distant band can pull a mark far out, and the centre too.", "Densities of states are of both spins, and are converged to about 5%, except beside narrow peaks and in dips. Those at the Fermi level are averaged over about 0.1 eV, so beside a steep edge they take in its tail.", "The rest of the states lies in shells that aren't named, such as most elements' outer s, or in no orbital, as between the atoms. Most metals' empty p shells aren't projected on, so their neighbours' counts and shares take in part of that weight."], "structure": {"cell": {"a": 4.345, "b": 6.145, "c": 13.02}, "sites": [["Nb", "4g", 0, 0.2438, 0], ["Nb", "8l", 0, 0.2529, 0.3306], ["Mn", "2b", 0, 0.5, 0.5], ["Mn", "4i", 0, 0, 0.1665], ["Mn", "4j", 0.5, 0, 0.3334], ["Ru", "2c", 0.5, 0.5, 0]], "relaxed_in": "r²SCAN", "starting_structure": "a calculated one from the Alexandria database"}, "values": {"filled_shells": {"Nb 4d": {"electrons_per_atom": 4.2, "centre_eV": -3.03, "lower_mark_eV": -4.7, "upper_mark_eV": -1.4}, "Mn 3d": {"electrons_per_atom": 5.9, "centre_eV": -2.07, "lower_mark_eV": -3.7, "upper_mark_eV": -1.0}, "Ru 4d": {"electrons_per_atom": 7.2, "centre_eV": -3.6, "lower_mark_eV": -4.9, "upper_mark_eV": -1.6}}, "states_at_the_fermi_level_per_eV_per_atom": 0.32, "mean_states_per_eV_per_atom_in_ranges_from_the_fermi_level": {"−1.5 to 0 eV": 0.74, "−0.3 to 0 eV": 0.35, "0 to 0.3 eV": 0.41, "0 to 1.5 eV": 1.5}, "shares_at_the_fermi_level_percent": {"Mn 3d": 41, "Nb 4d": 39, "Ru 4d": 6, "the rest": 14}, "states_at_the_fermi_level_per_eV_per_atom_of_its_element": {"Nb 4d": 0.25, "Mn 3d": 0.32, "Ru 4d": 0.23}}, "ground_state": {"method": "r²SCAN", "program": "our DFT code", "energy_above_hull_meV_per_atom": 87, "magnetic_order": "none"}, "notes_on_the_results": {"notes": ["Within 1.5 eV of the Fermi level the density of states, per eV and atom and averaged over about 0.1 eV, is highest (2.90) at +0.85 eV. Within 1.5 eV of the Fermi level it is lowest (0.23) at −0.40 eV."]}, "run_times": {"this_property": ["Our DFT code, r²SCAN single point with density of states (12 atoms, 9×9×9 k-mesh, 16×16×16 k-mesh for the density of states): 66 s on 16 vCPUs (AMD EPYC)."]}}